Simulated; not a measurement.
{"formula": "Cs4CuGe2O7", "space_group": "P-1", "property": "Bader charges", "method": {"name": "r²SCAN+U (U = 3 eV on Cu), with Bader's analysis of the density", "program": "our DFT code", "known_error": "In our tests on over 100 crystals, our DFT code's and VASP's mean charges of an element differed by 0.01 e in the median, and by about 0.3 e at most, in perchlorates, where our DFT code's match a calculation with all the electrons."}, "notes": ["Sites are numbered by element in the order of the structure's list, and are given only where an element's atoms differ by 0.05 e or more.", "A Bader charge is not an oxidation state: in a salt it's usually smaller, and in an alloy it also counts how the atoms share the space.", "Our own script averages the atoms' charges, and gives any maximum of the density on a bond between two like atoms of a non-metal or metalloid to those atoms.", "The remaining notes are on the crystal's structure and ground state.", "In our tests on ten oxides and oxychlorides of divalent Cu, the gap in r²SCAN with a U missed measured ones by 0.4 eV on average, and was from 1.0 too narrow to 0.4 too wide.", "r²SCAN+U can choose the wrong magnetic order, or give one to a crystal that really has none."], "caution": "The crystal's structure or ground state is in some doubt; see the notes after the results.", "values": {"mean_charges_e": {"Cs": 0.86, "Cu": 1.06, "Ge": 2.38, "O": -1.32}, "charges_of_unlike_sites_e": {"O1": -1.39, "O2": -1.29, "O3": -1.35, "O4": -1.3}, "mean_basin_volumes_Å3": {"Cs": 36.2, "Cu": 14.6, "Ge": 8.3, "O": 17.8}}, "structure": {"cell": {"a": 6.6, "b": 7.636, "c": 7.675, "alpha": 115.5, "beta": 108.56, "gamma": 99.89}, "sites": [["Cs", "2i", 0.1801, 0.7726, 0.4081], ["Cs", "2i", 0.4504, 0.7288, 0.9595], ["Cu", "1a", 0, 0, 0], ["Ge", "2i", 0.2757, 0.2706, 0.4162], ["O", "1h", 0.5, 0.5, 0.5], ["O", "2i", 0.0091, 0.2505, 0.2426], ["O", "2i", 0.2958, 0.2619, 0.6408], ["O", "2i", 0.3, 0.0547, 0.217]], "relaxed_in": "r²SCAN+U (U = 3 eV on Cu)", "starting_structure": "a calculated one from the Open Quantum Materials Database"}, "ground_state": {"method": "r²SCAN+U", "program": "our DFT code", "energy_above_hull_meV_per_atom": 8, "magnetic_order": "antiferromagnetic", "kind_of_order_is_decided_in_this_method": false}, "notes_on_the_results": {"notes": ["The basins leave out 3% of the cell, where the density is under 0.001 electrons per bohr³.", "The remaining notes are on the crystal's structure and ground state.", "The magnetic order is undecided, since the lowest states are too close to rank with confidence.", "The gap depends on the order: in r²SCAN+U and on the same k-points, another state, with a net moment of 1.0 μB per formula unit, has a gap that is 0.11 eV narrower."]}, "run_times": {"this_property": ["Our DFT code, r²SCAN+U single point with Bader charges (28 atoms, 80 k-points, spin-polarised): 61 s on 16 vCPUs (Intel Xeon)."]}}